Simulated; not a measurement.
{"formula": "SrPb2MgCl8", "space_group": "P2/m", "property": "band gap", "method": {"name": "HSE06, without phonons or spin–orbit coupling, but for the values that name the coupling", "program": "dft", "known_error": "In our tests on ten halides of Tl or Pb, HSE06 without spin–orbit coupling missed the measured gap by 0.3 eV on average, either way."}, "notes": ["The change that spin–orbit coupling makes to the gap is from HSE06 made self-consistent with it.", "In our tests on five halides of Tl or Pb, HSE06's gap with the coupling was 0.4 to 1.0 eV narrower than the measured one.", "Coordinates of k are in the reciprocal axes of the conventional cell."], "structure": {"cell": {"a": 6.307, "b": 8.394, "c": 6.526, "beta": 90.26}, "sites": [["Sr", "1a", 0, 0, 0], ["Pb", "2l", 0.5, 0.2653, 0.5], ["Mg", "1b", 0, 0.5, 0], ["Cl", "2m", 0.2531, 0, 0.6389], ["Cl", "2n", 0.2211, 0.5, 0.6781], ["Cl", "4o", 0.2315, 0.279, 0.1402]], "relaxed_in": "r²SCAN+rVV10", "starting_structure": "a calculated one from the Alexandria database"}, "values": {"band_gap_eV": 4.64, "gap_type": "direct", "valence_top_at": "zone-boundary point k = (0.5, 0, 0)", "conduction_bottom_at": "zone-boundary point k = (0.5, 0, 0)", "least_direct_gap_eV": 4.64, "band_gap_with_spin_orbit_eV": 3.95, "least_direct_gap_with_spin_orbit_eV": 3.95}, "ground_state": {"method": "r²SCAN+rVV10", "program": "dft", "energy_above_hull_meV_per_atom": 77, "band_gap_eV": 4.06, "band_gap_with_spin_orbit_eV": 3.37, "magnetic_order": "none"}, "run_times": {"this_property": ["HSE06 single point with band energies, 2 runs (12 atoms): 13 s (16 k-points, bands at 6 k-points) and 15 s (12 k-points, bands at 1 k-point) on 16 vCPUs (Intel Xeon).", "HSE06+SOC single point with band energies (12 atoms, 12 k-points, bands at 1 k-point): 56 s on 16 vCPUs (Intel Xeon).", "Together these used 22 vCPU-minutes."]}}